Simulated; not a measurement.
{"material": "amorphous Al₈₀Si₁₂B₈ oxynitride with 27% N", "family": "silicate glasses and oxynitrides", "design": {"base": "Al", "second": "Si", "second_percent": 12, "third": "B", "third_percent": 8, "fourth": null, "fourth_percent": 0, "nitrogen": 27}, "nominal_atomic_percent": {"Al": 33.69, "B": 3.37, "N": 15.63, "O": 42.26, "Si": 5.05}, "method": "One cell of this glass, which learned potentials quenched from the melt and DFT then relaxed. One cell's values scatter about the glass's. Springs kept the hot anions from pairing. So fast a quench leaves more disorder than a real glass has, and the composition may really crystallise or unmix. VASP then calculated the cells in r²SCAN+rVV10 at one k-point, without spin. A cell counts as relaxed if no force is over 0.15 eV/Å. A learned potential proposes how the ions follow a strain or a field, and directions in which it slides are pinned. That can leave one cell's modulus a fifth too high. The moduli are Voigt's averages, an upper bound. Neighbours are counted within 1.32 times the cation's usual distance to its three nearest anions, and their means are over the cations. The mean bond length averages each kind of bond's median. The formation energy is from the elements' crystals and molecules, whose runs had their own cutoff and k-meshes, with no correction. The electrons' responses are plain r²SCAN's. The spectrum is of independent electrons on a finer mesh, with the empty bands raised by HSE06's shift. Tauc's line is fitted where α is 30,000 to 200,000 per cm, and no gap is given where it ends well below the cells' lowest transitions. The index is at 633 nm, from ε∞ in a finite field, with that spectrum's dispersion.", "check_against_measurements": {"summary": "Against measurements on dense films and bulk glasses of oxides and oxynitrides, this method's mean error, and its root-mean-square error in a change, were: density 1% low and 5% (45 cases); Young's modulus 18% low and 21% (29 cases); index 1% high and 3% (34 cases); dielectric constant κ 3% low and 37% (76 cases); Tauc gap 13% low and 23% (31 cases, and 1 with no value). Over amorphous materials of all sorts, they were 1% high and 2% for 50 bond lengths, and 1% high and 13% for 53 coordination numbers. No formation energy or thermal conductivity was compared.", "properties": {"density": {"bar": "met", "least_change_taken_as_resolved": "12%"}, "Young's modulus": {"bar": "missed, with an error in a change of 21% (23% among films), against a bar of 11% and 64% for predicting no change", "least_change_taken_as_resolved": "26%"}, "refractive index": {"bar": "missed, with an error in a change of 4.1% among films, against a bar of 3.5% and 19% for predicting no change", "least_change_taken_as_resolved": "7%"}, "dielectric constant κ": {"bar": "missed, with an error in a change of 37% (45% among films), against a bar of 15% and 90% for predicting no change", "least_change_taken_as_resolved": "45%"}, "Tauc gap": {"bar": "missed, with an error in a change of 23%, against a bar of 9% and 39% for predicting no change", "least_change_taken_as_resolved": "26%"}, "mean bond length": {"bar": "missed, with an error in a change of 2.7% among films, against a bar of 2% and 22% for predicting no change", "least_change_taken_as_resolved": "4%"}, "mean coordination number": {"bar": "missed, with an error in a change of 13% (15% among films), against a bar of 10% and 69% for predicting no change", "least_change_taken_as_resolved": "17%"}}}, "caution": "Some of these results are doubtful; see the notes after them.", "atoms_in_the_cell": {"Al": 34, "B": 4, "N": 16, "O": 43, "Si": 5}, "density_g_per_cm3": 3.003, "youngs_modulus_gpa": 161.25, "mean_coordination": 4.116, "mean_bond_length_angstrom": 1.784, "formation_energy_ev_per_atom": -2.554, "static_dielectric_constant": 8.614, "refractive_index": 1.772, "tauc_gap_ev": 4.997, "bulk_modulus_gpa": 118.18, "shear_modulus_gpa": 63.355, "electronic_dielectric_constant": 3.077, "hse06_gap_between_levels_at_gamma_ev": 3.884, "failures": [], "structure_from_the_learned_potential": {"cubic_cell_side_angstrom": 10.382, "positions_angstrom": {"Al": [[5.726, 5.999, 3.189], [9.314, 4.23, 6.102], [9.165, 8.918, 7.475], [6.749, 4.533, 7.647], [7.682, 1.571, 6.647], [3.818, 7.817, 5.347], [5.422, 0.376, 4.395], [5.958, 10.083, 9.36], [8.801, 6.874, 2.614], [5.616, 7.142, 7.75], [2.302, 4.345, 1.27], [3.76, 4.233, 6.981], [3.359, 1.213, 8.014], [3.076, 7.178, 2.295], [6.375, 9.44, 6.414], [3.499, 2.288, 5.089], [9.981, 1.57, 4.665], [3.185, 6.731, 8.546], [5.858, 7.038, 0.469], [0.264, 4.751, 3.361], [5.287, 9.201, 1.883], [4.044, 1.723, 2.073], [7.871, 6.704, 5.523], [9.696, 4.547, 0.455], [0.696, 8.648, 9.293], [2.828, 5.478, 4.451], [0.422, 7.332, 5.271], [1.46, 10.219, 6.621], [7.663, 3.98, 1.975], [2.174, 9.688, 1.146], [7.796, 0.83, 2.696], [8.15, 8.946, 0.355], [0.952, 5.211, 8.712], [0.403, 2.333, 7.758]], "B": [[5.98, 2.979, 3.564], [8.127, 6.273, 9.532], [1.395, 2.538, 2.746], [0.931, 1.01, 9.443]], "N": [[1.086, 9.936, 2.626], [2.009, 5.469, 2.783], [1.285, 10.153, 10.08], [5.143, 2.562, 0.916], [1.851, 1.858, 8.713], [6.297, 9.013, 0.375], [9.264, 5.141, 2.139], [7.25, 2.548, 3.02], [4.811, 2.029, 3.803], [9.895, 1.468, 9.147], [4.938, 7.373, 2.074], [6.31, 5.163, 1.322], [7.064, 1.208, 9.489], [9.101, 0.175, 3.831], [0.401, 2.859, 3.567], [2.407, 2.567, 1.896]], "O": [[2.329, 7.963, 0.967], [3.921, 7.448, 7.098], [1.127, 9.183, 5.209], [5.853, 9.029, 8.034], [4.377, 6.352, 4.431], [8.543, 0.463, 1.037], [7.425, 6.68, 3.749], [2.061, 6.741, 5.437], [9.18, 8.641, 9.276], [7.413, 2.964, 7.597], [3.086, 10.192, 7.084], [4.997, 9.224, 5.183], [7.848, 5.132, 6.268], [2.692, 0.756, 4.537], [1.413, 7.009, 8.909], [8.105, 10.158, 6.919], [3.719, 4.917, 0.507], [6.293, 0.831, 5.841], [5.676, 3.779, 9.294], [7.168, 6.1, 8.572], [6.315, 10.187, 2.967], [1.004, 4.474, 0.02], [10.139, 5.369, 4.945], [5.222, 5.192, 7.102], [2.662, 5.038, 8.107], [4.67, 0.994, 9.164], [4.773, 6.865, 9.391], [8.572, 3.138, 0.505], [0.101, 4.091, 7.481], [6.661, 7.633, 6.309], [9.311, 7.564, 6.273], [0.487, 9.209, 7.617], [10.045, 7.733, 3.695], [0.592, 1.349, 6.211], [3.832, 10.334, 1.718], [2.957, 3.991, 5.329], [9.012, 8.518, 1.843], [7.79, 6.993, 0.277], [9.342, 5.607, 9.464], [5.746, 4.3, 3.785], [8.884, 2.544, 5.645], [3.963, 2.448, 6.853], [3.042, 8.471, 3.722]], "Si": [[9.934, 9.336, 3.022], [2.059, 9.753, 3.965], [8.575, 1.572, 10.162], [5.717, 2.159, 9.762], [5.166, 4.224, 0.522]]}}, "structure_relaxed_by_dft": {"cubic_cell_side_angstrom": 10.364, "positions_angstrom": {"Al": [[5.713, 5.99, 3.173], [9.293, 4.229, 6.093], [9.145, 8.89, 7.459], [6.744, 4.537, 7.633], [7.674, 1.578, 6.632], [3.806, 7.8, 5.338], [5.408, 0.373, 4.384], [5.936, 10.065, 9.357], [8.78, 6.857, 2.582], [5.611, 7.14, 7.735], [2.296, 4.326, 1.256], [3.759, 4.222, 6.976], [3.356, 1.213, 8.006], [3.071, 7.151, 2.286], [6.363, 9.433, 6.403], [3.496, 2.277, 5.093], [9.958, 1.566, 4.658], [3.182, 6.712, 8.529], [5.85, 7.031, 0.471], [0.272, 4.727, 3.352], [5.275, 9.179, 1.883], [4.029, 1.719, 2.063], [7.855, 6.702, 5.497], [9.674, 4.528, 0.446], [0.695, 8.628, 9.281], [2.824, 5.46, 4.449], [0.423, 7.298, 5.26], [1.45, 10.192, 6.601], [7.648, 3.981, 1.993], [2.169, 9.665, 1.14], [7.786, 0.823, 2.695], [8.14, 8.942, 0.361], [0.948, 5.201, 8.693], [0.394, 2.338, 7.747]], "B": [[5.979, 2.969, 3.567], [8.115, 6.28, 9.517], [1.377, 2.468, 2.714], [0.939, 1.017, 9.434]], "N": [[1.079, 9.929, 2.616], [2.008, 5.448, 2.777], [1.291, 10.139, 10.055], [5.134, 2.564, 0.916], [1.851, 1.873, 8.701], [6.289, 8.99, 0.379], [9.256, 5.12, 2.136], [7.244, 2.539, 3.025], [4.794, 2.029, 3.79], [9.883, 1.48, 9.146], [4.925, 7.361, 2.065], [6.303, 5.162, 1.331], [7.042, 1.207, 9.473], [9.076, 0.161, 3.842], [0.395, 2.83, 3.537], [2.391, 2.547, 1.86]], "O": [[2.298, 7.936, 0.966], [3.917, 7.437, 7.085], [1.116, 9.158, 5.191], [5.838, 9.018, 8.024], [4.365, 6.34, 4.415], [8.523, 0.462, 1.032], [7.415, 6.672, 3.732], [2.064, 6.727, 5.431], [9.152, 8.615, 9.259], [7.428, 2.975, 7.594], [3.077, 10.177, 7.069], [4.984, 9.207, 5.176], [7.83, 5.134, 6.248], [2.685, 0.763, 4.515], [1.408, 6.992, 8.891], [8.093, 10.146, 6.916], [3.715, 4.913, 0.514], [6.286, 0.84, 5.822], [5.681, 3.785, 9.278], [7.154, 6.119, 8.551], [6.304, 10.17, 2.958], [1.0, 4.461, 0.014], [10.138, 5.346, 4.938], [5.215, 5.189, 7.086], [2.661, 5.024, 8.097], [4.651, 0.989, 9.164], [4.767, 6.86, 9.375], [8.541, 3.135, 0.506], [0.095, 4.094, 7.471], [6.657, 7.632, 6.296], [9.299, 7.544, 6.258], [0.482, 9.195, 7.61], [10.033, 7.704, 3.684], [0.587, 1.344, 6.204], [3.822, 10.309, 1.713], [2.949, 3.974, 5.329], [9.002, 8.508, 1.841], [7.777, 6.979, 0.297], [9.322, 5.6, 9.442], [5.741, 4.297, 3.779], [8.864, 2.549, 5.624], [3.976, 2.439, 6.849], [3.033, 8.448, 3.712]], "Si": [[9.918, 9.314, 3.032], [2.054, 9.733, 3.952], [8.553, 1.577, 10.141], [5.702, 2.16, 9.747], [5.167, 4.226, 0.527]]}}, "notes_on_the_results": {"known_limit": "Over the 6 cells of amorphous Al₈₀Si₁₂B₈ oxynitride with 27% N, 2 of the 20 B atoms have only two neighbours. The learned potential's fast quench often leaves such atoms, so boron's coordination here, and the properties that depend on it, needn't be a real glass's."}, "run_times": ["melt and quench on the learned potential PET-MAD-S 1.6 (with VASP's single points, to correct its pressure), 6 runs (100 to 102 atoms): 3,529 to 7,956 s each on 4 vCPUs (AMD EPYC, Intel Xeon).", "r²SCAN+rVV10 relaxation in VASP, 6 runs (100 to 102 atoms): 218 to 386 s each on 16 vCPUs (AMD EPYC).", "r²SCAN response to a field in VASP, 4 runs (100 to 102 atoms): 355 to 821 s each on 16 vCPUs (AMD EPYC, Intel Xeon).", "r²SCAN+rVV10 force constants in VASP, 4 runs (100 to 102 atoms): 462 to 1,115 s each on 16 vCPUs (AMD EPYC).", "r²SCAN+rVV10 elastic constants in VASP, 6 runs (100 to 102 atoms): 503 to 954 s each on 16 vCPUs (AMD EPYC, Intel Xeon).", "HSE06 levels in VASP, 4 runs (100 to 102 atoms): 113 to 123 s each on 16 vCPUs (AMD EPYC).", "r²SCAN optical spectrum in VASP, 4 runs (100 to 102 atoms): 408 to 582 s each on 16 vCPUs (AMD EPYC)."]}